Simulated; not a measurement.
{"formula": "Sr4Fe4O11", "space_group": "Cmmm", "property": "surface energy and band edges", "of": {"face": "(0 1 0)", "terminations": ["half a plane of O, with O at 1.20 Å beneath it as cut", "half a plane of O, with Sr2Fe2O at 1.32 Å beneath it as cut"]}, "method": {"name": "r²SCAN+U (U = 2.5 eV on Fe) on a slab, with HSE06 for the band edges that are marked so", "program": "dft"}, "notes": ["The cut leaves half of one plane on each side, and a face that ends in a whole plane can have very different values.", "The cut breaks 26.1 Sr–O (2.52 to 2.98 Å) and 9.5 Fe–O (1.86 to 2.04 Å) bonds per nm², for the two new faces together.", "The slab's two sides differ, so its energy and stress are their means, and any pair of numbers is in the order of the terminations.", "In the slab's middle, the orbitals that have a U started from the crystal's own filling. Near its faces they went on from a thinner slab's, which had started from that too. The free atoms were slightly shaken. The outer ions' other fillings weren't searched, and one may lie lower.", "The slab is bare and stoichiometric. A learned potential (PET-OMat) chose its cut and starting positions, from which r²SCAN+U relaxed it, with its middle held.", "The remaining notes are on the crystal's structure and ground state.", "In our tests on oxides, the gap in r²SCAN with a U missed measured ones by 0.5 eV on average, and was about as often too wide as too narrow.", "r²SCAN+U can choose the wrong magnetic order, or give one to a crystal that really has none."], "caution": "Some of these results are doubtful; see the notes after them.", "values": {"mean_surface_energy_J_per_m2": null, "ionisation_energy_eV": null, "electron_affinity_eV": null}, "structure": {"cell": {"a": 7.689, "b": 10.996, "c": 5.48}, "sites": [["Sr", "2a", 0, 0, 0], ["Sr", "2b", 0.5, 0, 0], ["Sr", "4j", 0, 0.2589, 0.5], ["Fe", "4e", 0.25, 0.25, 0], ["Fe", "4h", 0.2529, 0, 0.5], ["O", "2c", 0.5, 0, 0.5], ["O", "4i", 0, 0.271, 0], ["O", "16r", 0.2237, 0.1195, 0.2628]], "relaxed_in": "r²SCAN+U (U = 2.5 eV on Fe)", "starting_structure": "a measured one from the Crystallography Open Database", "slab": {"atoms": 76, "thickness_A": 22.0, "surface_cell": {"a": 5.48, "b": 7.69, "gamma": 90.0}}}, "ground_state": {"method": "r²SCAN+U", "program": "dft", "energy_above_hull_meV_per_atom": 0, "magnetic_order": "antiferromagnetic"}, "notes_on_the_results": {"notes": ["Those differ slightly, which adds to the error of any difference between the runs, and can by itself fail a check.", "The slab, or the cell that it's set against, may not have kept the crystal's state of spins and orbitals, since the slab has under a quarter of that cell's gap. So its figures are unreliable, and none is given as a value."], "on_the_method": {"known_error": "None applies, since it gives no value."}}, "run_times": {"this_property": ["The learned potential PET-OMat, first guess at the structure, which DFT may not use (38 atoms): 12 s on 4 vCPUs (Intel Xeon).", "The learned potential PET-OMat, screening and relaxations of candidate slabs, 8 runs: from 7 s (at most 96 atoms) to 6.1 min (at most 200 atoms, 8 faces) on 16 vCPUs, summing to 18 min.", "r²SCAN+U single point, 21 runs (spin-polarised): from 19 s (38 atoms, 9 k-points, cell with vacuum) to 24 min (190 atoms, 9 k-points, cell with vacuum) on 16 vCPUs, summing to 2.5 h.", "r²SCAN+U single point, 4 runs (spin-polarised, cell with vacuum): from 14 min (114 atoms, 50 k-points) to 39 min (190 atoms, 32 k-points) on 32 vCPUs, summing to 1.7 h.", "r²SCAN+U relaxation in a fixed cell, 10 runs (spin-polarised): from 2.5 min (38 atoms, 72 k-points, 5 steps) to 23 min (190 atoms, 6 k-points, cell with vacuum, 6 steps) on 16 vCPUs, summing to 97 min.", "r²SCAN+U relaxation in a fixed cell (190 atoms, 12 k-points, spin-polarised, cell with vacuum, 7 steps): 23 min on 32 vCPUs (AMD EPYC).", "HSE06 single point with band energies (38 atoms, 16 k-points, bands at 2 k-points, spin-polarised): 54 s on 16 vCPUs (AMD EPYC).", "r²SCAN+U single point with band energies (38 atoms, 16 k-points, bands at 1 k-point, spin-polarised): 34 s on 4 vCPUs (AMD EPYC).", "r²SCAN+U single point with band energies, 3 runs (spin-polarised): from 26 s (38 atoms, 54 k-points, bands at 1 k-point) to 41 min (190 atoms, 8 k-points, bands at 17 k-points, cell with vacuum) on 16 vCPUs, summing to 46 min.", "HSE06 single point, out of memory (114 atoms, 6 k-points, spin-polarised, cell with vacuum): 1.8 min on 16 vCPUs (Intel Xeon).", "r²SCAN+U single point, with its SCF unconverged (190 atoms, 9 k-points, spin-polarised, cell with vacuum): 2.2 h on 32 vCPUs (AMD EPYC).", "r²SCAN+U single point, out of memory, 2 runs (190 atoms, spin-polarised, cell with vacuum): 26 s (9 k-points) and 26 s (30 k-points) on 32 vCPUs (Intel Xeon).", "r²SCAN+U single point (190 atoms, 9 k-points, spin-polarised, cell with vacuum): 6.4 h on 32 vCPUs (Intel Xeon).", "HSE06 single point (38 atoms, 9 k-points, spin-polarised, cell with vacuum): 37 min on 16 vCPUs (Intel Xeon).", "HSE06 single point (114 atoms, 6 k-points, spin-polarised, cell with vacuum): 11 h on 32 vCPUs (Intel Xeon).", "Together these used 786 vCPU-hours.", "These runs were for 5 cuts of its faces together."]}}